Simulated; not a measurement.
{"formula": "Sr2Sn3", "space_group": "Immm", "property": "optical response and colour of a metal", "method": {"name": "r²SCAN", "program": "dft", "known_error": "In our tests on 21 metals, its reflectance near 633 nm missed the measured one by 4 percentage points in the median, but by 19 to 28 in copper, TiN and AuAl₂, and in an earlier test by 38 in VN."}, "notes": ["The spectrum is that of independent particles, without local fields or spin–orbit coupling. The free electrons' damping isn't calculated, but taken as 0.1 eV. The transitions between bands are smeared by 0.1 eV, and their lifetimes, which would smooth peaks and dips, are left out.", "The lowest plasmon is taken as the first energy at which ε₁ rises through zero with an ε₂ under 2, or under 5 if that zero is sharp. The strongest peak of energy loss can lie far higher. Over 8 eV ε₁ often grazes zero, so the plasmon can be many eV wide, and another zero could have counted. Its energy hasn't been tested against measurement."], "values": {"unscreened_plasma_energy_of_free_electrons_eV": 5.03, "least_unscreened_plasma_energy_over_polarisations_eV": 1.5, "polarisation_of_plasmon_and_onset": "along b", "lowest_plasmon_eV": 11.12, "interband_onset_eV": null, "reflectance_percent": {"450 nm": 51, "550 nm": 49, "633 nm": 46, "650 nm": 46}, "permittivity_at_633_nm": {"ε1": 0.79, "ε2": 8.5}, "dip_in_reflectance": {"wavelength_nm": 630, "reflectance_percent": 46}, "interband_ε2": {"0.5 eV": 26, "0.75 eV": 26, "1 eV": 19, "1.25 eV": 11, "1.5 eV": 9.2, "2 eV": 8.2, "3 eV": 11, "5 eV": 5.0}, "colour_CIELAB": {"L*": 76, "a*": -3, "b*": -3, "C*": 4}, "sunlight_absorbed_by_an_opaque_piece_percent": 45, "daylight_through_a_10_nm_film_percent": 31, "width_of_hyperbolic_range_eV": 1.07, "absorption_of_a_small_sphere_in_water_um2_per_um3": {"400 to 700 nm": 16, "700 to 1350 nm": 5.1}, "mean_interband_ε2_from_800_to_2500_nm": 18}, "structure": {"cell": {"a": 4.652, "b": 6.994, "c": 10.084}, "sites": [["Sr", "4i", 0, 0, 0.2825], ["Sn", "2b", 0, 0.5, 0.5], ["Sn", "4g", 0, 0.2888, 0]], "relaxed_in": "r²SCAN", "starting_structure": "a calculated one from the Alexandria database"}, "ground_state": {"method": "r²SCAN", "program": "dft", "energy_above_hull_meV_per_atom": 81, "magnetic_order": "none"}, "notes_on_the_results": {"notes": ["A reflectance is a flat surface's at normal incidence, and the colour is that of its mirror reflection in daylight. They and ε are means over polarisations. The film is free-standing, and the sunlight is AM1.5G. The sphere is far smaller than the wavelength, and a value for a range is a mean over photon energy. The dip is the lowest clear local minimum from 390 to 750 nm, and its place is only rough.", "The crystal is so anisotropic that the film is calculated from the whole tensor of ε, and not from its mean. The film's value is the daylight that passes through flat grains which are much wider than the wavelength, averaged over all their orientations, for unpolarised light that falls face on. A single crystal 10 nm thick would pass 26 to 37%, depending on its orientation. A film whose grains are far smaller than its thickness would pass 32%, by Bruggeman's effective medium. We haven't tested either model of the grains against a measured film, and grains of a size between them can give a value outside both.", "The free electrons' plasma energy is 5.03 eV (4.3 along a, 7.4 along b and 1.5 along c). The plasmon is given for light polarised along b, where the crystal conducts best. With the transitions between bands, the lowest plasmon lies at 11.12 eV, where that polarisation's ε₁ rises through zero and ε₂, with the free electrons' part, is 0.25.", "Up to 8 eV, the mean ε₂ of the transitions between bands has a local peak of 13 at 2.6 eV. For light polarised along b, the ε₂ of the transitions between bands is already over 1 at 0.3 eV, the lowest energy that is looked at, so no onset is given. A clear window, in which it stays under 1 just above the plasmon, is looked for only where the plasmon lies under 5 eV.", "At 633 nm, by axis, ε is 1.8 + 8.2i along a, −12 + 14i along b and 13 + 3.6i along c. Depending on the polarisation, it reflects 35% along a, 70% along b and 33% along c, a contrast of 37 points.", "Between 0.5 and 5 eV, a small sphere of it in water absorbs with its most prominent peak at 1.83 eV, where its cross-section for each volume is 12 μm² per μm³ and ε is −1.3 + 8.0i for the polarisation that absorbs most. By 5 eV that cross-section has risen further, to 127. The sphere's plasmon needs ε₁ near −3.5 and a small ε₂.", "From 0.73 eV to 1.80 eV the crystal is hyperbolic: ε₁ is negative for one polarisation and positive for another, and in both larger in size than ε₂. The loss matters least at 0.98 eV, where ε is −32 + 41i along a, −48 + 22i along b and 8.2 + 3.8i along c. Its lower end is set by the positive ε₁, and just beyond it ε is 5.2 + 5.3i along c. Its upper end is set by the negative ε₁, and just beyond it ε is −13 + 13i along b.", "The remaining notes are on the crystal's structure and ground state.", "Another structure of this formula, one built by analogy in space group P4/mbm, lies 27 meV per atom below the crystal."]}, "run_times": {"this_property": ["r²SCAN single point with independent-particle optics (5 atoms, 576 k-points, 288-point k-mesh for the optics, 87 bands, k·p interpolation between the k-points): 44 s on 4 vCPUs (AMD EPYC)."]}}